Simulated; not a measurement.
{"formula": "RbYMgTe3", "space_group": "Cmcm", "property": "effective masses", "method": {"name": "r²SCAN+rVV10 without spin–orbit coupling or phonons, as the bare bands' conductivity masses, averaged over each edge's carriers at 300 K", "program": "The DFT code and BoltzTraP2 26.3.1", "known_error": "In our tests against HSE06 with spin–orbit coupling, r²SCAN's mean masses were 8% off for the electrons of 12 semiconductors and 13% off for the holes of nine, which were mostly too light."}, "notes": ["A carrier's mass is the harmonic mean over directions.", "The distance to the next band is the least at one k-point, among the states within 0.1 eV of the edge.", "Spin–orbit coupling on its heavy atoms can change the masses markedly.", "Coordinates of k are in the reciprocal axes of the conventional cell.", "The remaining notes are on the crystal's structure and ground state.", "The gap in r²SCAN+rVV10 is typically 20 to 30% too narrow, by our tests.", "With spin–orbit coupling a gap in r²SCAN+rVV10 is usually too narrow, so it needn't be nearer the real one than the gap without."], "structure": {"cell": {"a": 4.492, "b": 15.985, "c": 11.787}, "sites": [["Rb", "4c", 0, 0.2526, 0.25], ["Y", "4a", 0, 0, 0], ["Mg", "4c", 0, 0.5376, 0.25], ["Te", "4c", 0, 0.933, 0.25], ["Te", "8f", 0, 0.3713, 0.5525]], "relaxed_in": "r²SCAN+rVV10", "starting_structure": "a calculated one from the Alexandria database"}, "values": {"electron_mass_mₑ": 0.54, "electron_masses_by_direction_mₑ": {"along a": 0.26, "along c": 1.2, "along b": 1.2}, "electron_density_of_states_mass_mₑ": 0.7, "effective_density_of_conduction_states_at_300_K_per_cm3": 1.5e+19, "conduction_bottom_at": "zone-boundary point k = (0, 1, 0)", "distance_to_the_next_conduction_band_eV": 0.19, "hole_mass_mₑ": 0.61, "hole_masses_by_direction_mₑ": {"along a": 0.27, "along c": 1.4, "along b": 2.0}, "hole_density_of_states_mass_mₑ": 0.92, "effective_density_of_valence_states_at_300_K_per_cm3": 2.2e+19, "valence_top_at": "Γ", "distance_to_the_next_valence_band_eV": 0.01}, "ground_state": {"method": "r²SCAN+rVV10", "program": "dft", "energy_above_hull_meV_per_atom": 9, "magnetic_order": "none"}, "run_times": {"this_property": ["r²SCAN+rVV10 single point with band energies, 6 runs (12 atoms, 24 k-points): from 13 s (bands at 34 k-points) to 37 s (bands at 182 k-points) on 16 vCPUs (Intel Xeon), summing to 2.5 min.", "BoltzTraP2, band interpolation and Boltzmann transport (12 atoms, 7 bands, 686 irreducible k-points): 13 s on 4 vCPUs (AMD EPYC).", "Together these used 42 vCPU-minutes."]}}